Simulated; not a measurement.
{"formula": "Mg6GeO8", "space_group": "Fm-3m", "property": "point defect", "of": {"defect": "Ge vacancy"}, "method": {"name": "HSE06 supercell at one k-point, with the atoms held where r²SCAN left them after a search in PBEsol, and corrected for its size", "program": "VASP 6.6.1, with our DFT code for the band gap and the permittivities, and pydefect 0.10.1 for the correction", "known_error": "This sort of defect wasn't checked systematically, but donors' levels deeper than 0.1 eV were 0.3 eV from measured ones on average, and anion vacancies' 0.5 eV; it binds localised holes less deeply than our study in r²SCAN, by up to 2 eV in the widest gaps."}, "notes": ["Each charge's spin was chosen at a k-point that splits degenerate levels, and in PBEsol unless another came close there, so a higher one may be the true one.", "The remaining notes are on the crystal's structure and ground state.", "The gap in r²SCAN is typically 20 to 30% too narrow, by our tests."], "caution": "Some of these results are doubtful; see the notes after them.", "structure": {"cell": {"a": 8.386}, "sites": [["Mg", "24d", 0, 0.25, 0.25], ["Ge", "4a", 0, 0, 0], ["O", "8c", 0.25, 0.25, 0.25], ["O", "24e", 0.2274, 0, 0]], "relaxed_in": "r²SCAN", "starting_structure": "a calculated one from the Alexandria database"}, "values": {"host_band_gap_eV": 6.18, "stable_charges": null, "transition_levels": [{"charges": "+2/+1", "above_valence_band_eV": null, "below_conduction_band_eV": null}, {"charges": "+1/0", "above_valence_band_eV": null, "below_conduction_band_eV": null}, {"charges": "0/-1", "above_valence_band_eV": null, "below_conduction_band_eV": null}, {"charges": "-1/-2", "above_valence_band_eV": null, "below_conduction_band_eV": null}, {"charges": "-2/-3", "above_valence_band_eV": null, "below_conduction_band_eV": null}, {"charges": "-3/-4", "above_valence_band_eV": 3.68, "below_conduction_band_eV": 2.51}]}, "ground_state": {"method": "r²SCAN", "program": "our DFT code", "energy_above_hull_meV_per_atom": 11, "magnetic_order": "none"}, "notes_on_the_results": {"notes": ["Charges from +2 to −4 were calculated, in a supercell of 90 atoms whose images lie 10.3 Å apart. There, at one mean-value k-point, away from Γ, VASP relaxed 49 defect structures with PBEsol, and then, with r²SCAN, the best at each charge that the defect held. A relaxation stops, often at its first step in the second functional, once it is predicted to gain under 4 meV more in the first or 8 meV in the second, and that gain is counted. One that runs out of steps may have up to 50 meV left. The size correction (after Kumagai and Oba) uses a static permittivity of 8.7.", "VASP then ran HSE06 on eight of the defect's structures and on the perfect cell, with the atoms held. Those are the states that were stable in r²SCAN or might become so, and the hybrid hasn't tested any other charge. The valence-band top is the perfect cell's highest level, moved by r²SCAN's step from its k-point to the true top, and the gap of 6.2 eV is HSE06's by our DFT code.", "The study in r²SCAN has these doubts. At a charge of −2 the second hole comes out 1.40 eV less deep than the first, but from plain r²SCAN, which tends to spread such carriers. So that charge may well lie lower, and its energy and levels aren't settled. That charge may be the lowest in mid-gap, so the energy there isn't settled. With the Fermi level at the conduction-band bottom, Mg on Ge's site and a distant vacancy of Mg together cost 3.4 eV less, so there this vacancy may turn into such a pair. By this method a hole also traps itself in the perfect crystal, by 0.73 eV, so no more than the rest of its depth binds it to the defect. Whether a charge more positive than −2 is stable isn't known, since that turns on an energy that this method can't give. The hybrid ran only on its structures, so a level beside a charge of −2 isn't settled here either.", "As the Fermi level rises through the gap, the defect's charge seems to go from +2 to +1, then 0, then −1, then −2, then −3, then −4. (+2/+1) isn't settled, and came out 0.03 eV above the valence-band top and 6.15 eV below the conduction-band bottom. (+1/0) isn't settled, and came out 0.50 eV above the valence-band top and 5.68 eV below the conduction-band bottom. (0/−1) isn't settled, and came out 2.28 eV above the valence-band top and 3.90 eV below the conduction-band bottom. (−1/−2) isn't settled, and came out 2.79 eV above the valence-band top and 3.39 eV below the conduction-band bottom. (−2/−3) isn't settled, and came out 3.16 eV above the valence-band top and 3.02 eV below the conduction-band bottom. (−3/−4) lies 3.68 eV above the valence-band top and 2.51 eV below the conduction-band bottom.", "Counting from the valence-band top, the study from r²SCAN's energies, in the same gap, has (+2/0) at 0.52 eV; (0/−1) at 2.12 eV; (−1/−2) at 2.73 eV; (−2/−3) unsettled at 3.13 eV; (−3/−4) at 4.53 eV. That study's energy at a charge of −3 isn't plain r²SCAN's, whose self-interaction tends to spread a carrier. The trapped hole's energy is taken from its orbital, as calculated in the same structure without that carrier. Not all of that study's levels are settled.", "At a charge of −4, its 6 nearest O (at first 1.91 Å away) move about 0.3 Å outwards. At a charge of −3, with one unpaired electron and 77% of the atoms' spin on one O, its 6 nearest O (at first 1.91 Å away) move about 0.25 Å outwards. At a charge of −2, with two unpaired electrons and 93% of the atoms' spin on six O, its 6 nearest O (at first 1.91 Å away) move about 0.2 Å outwards. At a charge of −1, with three unpaired electrons and 93% of the atoms' spin on six O, its 6 nearest O (at first 1.91 Å away) move about 0.2 Å outwards. At a charge of 0, with four unpaired electrons and 94% of the atoms' spin on six O, its 6 nearest O (at first 1.91 Å away) move about 0.15 Å outwards.", "At a charge of +1, HSE06 leaves a force of 0.9 eV/Å, net of any in the perfect cell, on an atom, so that state might gain up to some tenths of an eV by relaxing. With self-interaction taken out, the study in r²SCAN traps a hole 4.53 eV from the valence-band top, at a charge of −3. Methods can differ by half an eV or more on such a carrier, even on one structure.", "At a charge of 0 at least one starting structure didn't settle, or rearranged the whole cell, and is left out. At a charge of −2 or above, the vacancy's holes can bond the anions around it in many ways. So further starting structures brought those anions together, or moved one towards the empty site. The most promising new structures, if any, were also relaxed in r²SCAN, and count where it finds them clearly lower. A still lower one isn't ruled out. That near the valence-band top, and at so high a charge, (+2/+1) may not lie in the gap at all, given the error of the correction for the cell's size.", "HSE06 often makes so wide a gap too narrow, by a few tenths of an eV or, in the widest, by over 2 eV, so levels may lie further from one edge or both than is given, and one just inside the true gap may be missed."]}, "run_times": {"this_property": ["Our DFT code, r²SCAN single point (15 atoms, 4×4×4 k-mesh): 4 s on 4 vCPUs (AMD EPYC).", "Our DFT code, HSE06 single point with band energies (15 atoms, 4×4×4 k-mesh, bands at 1 k-point): 19 s on 16 vCPUs (AMD EPYC).", "Our DFT code, r²SCAN single point with band energies (15 atoms, 5×5×5 k-mesh, bands at 4 k-points): 4 s on 4 vCPUs (AMD EPYC).", "Our DFT code, r²SCAN DFPT Γ-point phonons, permittivity and Born charges with their ground state (15 atoms, 4×4×4 k-mesh, further k-points of its own for the field's response): 16 s on 16 vCPUs (AMD EPYC).", "pydefect, finite-size charge corrections, 57 runs: 1 to 4 s each on 4 vCPUs, summing to 2.3 min.", "Its runs, timed or not, include those on the perfect crystal, and the semilocal search for the defect's structures."]}}